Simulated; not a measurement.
{"formula": "Rb3Sr2UTe6", "space_group": "C2/m", "property": "magnetic ordering temperature, exchange couplings and magnons", "method": {"name": "r²SCAN+rVV10 fit to collinear orders' energies, with a classical Monte Carlo", "program": "The DFT code and UppASD 6.0.2", "known_error": "Our tests had too few crystals with such spins to give its error."}, "notes": ["These values belong to the calculated collinear order, which may well not be the real one, and another order would have others.", "The couplings are from the energies of collinear orders, with the relaxed crystal held. 10 runs were made, in cells of up to 24 atoms. The k-meshes have 12 points.", "The Curie–Weiss temperature is much rougher than an ordering temperature, and can have the wrong sign where couplings compete.", "With the same couplings, quantum spins S would have mean-field and Curie–Weiss temperatures (S + 1)/S times as large as these classical ones.", "The remaining notes are on the crystal's structure and ground state.", "A partly filled 5f shell has several states in r²SCAN, and a calculation can end in one that is up to 0.1 eV per atom above the lowest, with another gap and another ranking of the magnetic orders.", "The ground state's moments on uranium are the spins alone, without the orbital moments that spin–orbit coupling brings. The real moments on uranium, and their order, may be quite different, or they may vanish.", "With moments on an open 5f shell, the gap in r²SCAN+rVV10 was typically one to two thirds of HSE06's in our tests, both without spin–orbit coupling, which may narrow them.", "r²SCAN+rVV10 can choose the wrong magnetic order, or give one to a crystal that really has none."], "caution": "Some of these results are doubtful; see the notes after them.", "values": {"neel_temperature_K": null}, "structure": {"cell": {"a": 8.129, "b": 14.054, "c": 8.801, "beta": 107.92}, "sites": [["Rb", "2a", 0, 0, 0], ["Rb", "4g", 0, 0.3245, 0], ["Sr", "4h", 0, 0.1655, 0.5], ["U", "2d", 0, 0.5, 0.5], ["Te", "4i", 0.2668, 0, 0.7098], ["Te", "8j", 0.2214, 0.347, 0.7063]], "relaxed_in": "r²SCAN+rVV10", "starting_structure": "a calculated one from the Alexandria database"}, "ground_state": {"method": "r²SCAN+rVV10", "program": "dft", "energy_above_hull_meV_per_atom": 0, "magnetic_order": "antiferromagnetic"}, "notes_on_the_results": {"notes": ["The fit is too poor for any of the figures below to be given as a value. Such a misfit comes from couplings of more than two spins, from orbitals that are filled differently in different orders, or from longer couplings than could be fitted.", "They are fitted to E = −Σ J e·e over pairs of unit vectors, so a positive J favours parallel spins. There are 3 couplings, out to 8.8 Å, which take in those of longer bonds. Of the couplings, 1 is too small to tell from none, and taken as none. The fit misses the energies by 1.3 meV per spin, where those energies span 8.7 meV per spin. The spins are U 1.0 μB, as their shares of the net moment when all are parallel. Spin–orbit coupling is left out, and the functional describes the f moments of U badly, so what follows may be far from the truth.", "The chief couplings in meV, each with the first atom's number of such neighbours and how their spins lie: U–U −1.87 (2 at 8.12 Å, opposed), −1.71 (4 at 8.12 Å, half opposed).", "All of one atom's couplings add up to: U +3.74 meV. In such a sum each counts as positive where it favours this order. In the model, parallel spins lie 7.2 meV per spin above this order, with the structure held.", "Cooled in UppASD, the model ends in a spiral or canted state, 0.77 meV per spin below this order. That gain is 29.2% of the cooled state's energy. In that state the U–U pairs at 8.12 Å that are parallel in this order have a mean cosine of −0.50, and the U–U pairs at 8.12 Å that are opposed in this order have a mean cosine of −0.50. The gain is under twice what the fit misses its own energies by, so it doesn't show which state is really lower.", "In a classical Monte Carlo (UppASD) the cooled state orders at 6.0 K, against 20 K in mean field. That state isn't the collinear order that was calculated. In one direction its order has next to no stiffness, since its layers or chains are hardly coupled or since couplings cancel, and a lone layer or chain of such spins never quite orders. So the Monte Carlo's figure is only an estimate: the temperature at which the order spreads across the finite sample that was simulated, or across one of its layers. Whether and where the real crystal orders would depend on its anisotropy and on quantum fluctuations, which are left out. The Curie–Weiss temperature is −41 K for these classical spins."]}, "run_times": {"this_property": ["r²SCAN+rVV10 single point, 10 runs (24 atoms, 12 k-points, spin-polarised): 9 to 26 s each on 16 vCPUs, summing to 2.9 min.", "UppASD, classical Heisenberg Monte Carlo temperature scan with the model's ground state (2 spins and 6 couplings per cell, supercells of some thousands of spins): 37 s on 16 vCPUs (Intel Xeon).", "Together these used 57 vCPU-minutes."]}}